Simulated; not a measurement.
{"step": "Si2H6* + Br* → SiH3SiH2* + HBr*", "face": "tetragonal WSi₂(112)", "about": "Part of a network of reactions for the thermal atomic layer deposition of WSi2 on itself. The slab was cut from the crystal at rev-vdW-DF2's lattice (a = 3.226, c = 7.858 Å), and is 8.4 Å thick, with its lowest 57% of atoms held and Si outermost. In rev-vdW-DF2 it had the lowest surface energy of 19 endings of 9 low-index faces that aren't polar, each in its smallest cell, at chemical potentials midway between those of the film's equilibria with its two neighbouring solids. In rev-vdW-DF2's tests of this slab with Cl, CO and an adatom, a finer k-mesh than the energies' moved an energy of adsorption by up to 0.005 eV (0.3%), a wider cell (where the site was the same) by 0.04 eV (2.4%), and more held layers by 0.09 eV (5.5%), where the percentages are of those energies' mean size. Its outer atoms shift off their symmetric places, in patterns that lie within 0.02 eV a cell of one another. The film is taken to be this form of the crystal, though it may grow in another, or be amorphous.", "method": "Plane-wave PAW DFT in our DFT code. rev-vdW-DF2 made the structures and vibrations, from starts that learned potentials proposed, and r²SCAN+rVV10, optB88-vdW and RPBE are single points on those structures. optB88-vdW is close kin to rev-vdW-DF2, so their agreement shows little, and RPBE has no dispersion, so it binds large fragments too weakly. A star marks what is adsorbed. Each fragment is alone in its cell on a clean face, where a film that grows is crowded and rough. Energies are electronic, with no zero-point energy unless they say so. The slab is W24Si60, with its lowest 48 atoms held, in a cell of 1.24 nm² by 25 Å, with a dipole correction. Its k-mesh is 2×2 shifted for structures and 3×3 for energies, which are extrapolated from a Gaussian smearing of 0.2 eV. Each energy had a search for lower electronic states. rev-vdW-DF2's also tested for a magnet, and the other methods have spin only where it found one. Wavenumbers are with the slab held still, so by the reduced mass the stretch of a bond to one of its atoms is too low, by up to about half where that atom is much the lighter. Reactants and products are each at their lowest found, and apart, from runs that aren't among those timed here. For a metal complex that any cycle doses, a whole silane, H2, O2, O3 and N2O, that is only among the forms in which it lands from the gas. Atoms count as bonded within 1.22 times the sum of their covalent radii plus 0.1 Å, and hollows of different stacking aren't told apart.", "search": "The learned potential PET-MAD began 18 scans and 40 guesses with the bonds half made, and refined the lowest, which it also tried at 24 other places. Another learned potential climbed from 32 copies of the lowest tops. DFT tried 4 of the lowest paths, and a lower one may exist. Moves between sites and conformers are taken to be faster than the step. One calculator jumped between all these structures, which is the likely cause of any warning on its trajectory's energy.", "known_errors": ["Against 15 barriers of small molecules on Ru, Rh, Ir and NiAl, derived from measurements (three are those of functionals that match molecular beams, one of them RPBE), the mean absolute error was 0.41 eV (46% of the mean size) in rev-vdW-DF2, 0.50 (55%) in r²SCAN+rVV10, 0.35 (39%) in optB88-vdW and 0.16 (18%) in RPBE. On average rev-vdW-DF2 put the 7 from the gas 0.56 eV (77%) too low, the 5 splittings on the surface 0.29 eV (31%) too low and the 3 recombinations 0.28 eV (22%) too high. In rev-vdW-DF2, 29 differences between them of over 0.2 eV (0.87 on average) were 58% off, and 86% had the right sign. So rev-vdW-DF2 missed our pass mark (0.2 eV and 25%, with differences under 50% off and 85% right in sign). RPBE met it. Trends between faces are barely tested. No measured case had a halogen, a precursor or a large ligand, or was on Mo or a silicide.", "A random 162 steps were searched again on PET-MAD alone, about three times as hard and from another seed. In rev-vdW-DF2 its top was over 0.1 eV lower (about 14% of a typical barrier) in 24, and that much higher in 11. Only 10 of the lower ones were converged saddles that lead to the products, and those were at most 0.5 eV lower.", "As a test of the program alone, VASP made r²SCAN+rVV10 single points on the same structures for 1099 steps of smaller fragments without spin. Its barriers differed from our DFT code's by a mean 0.004 eV (0.6% of their mean size), and by at most 0.03."], "outcome": "The top is a saddle that was converged on DFT's forces, with a negative curvature along its mode. DFT relaxations from its two sides gave the structures before and after it. Those could stop at 0.05 eV/Å, so either may be a shelf and no true minimum.", "top_above_the_reactants_eV": {"rev-vdW-DF2": 1.24, "r²SCAN+rVV10": 1.29, "optB88-vdW": 1.33, "RPBE": 1.51, "range": "0.27 eV, 20% of their mean size (0.09 eV without RPBE)"}, "reaction_energy_eV": {"rev-vdW-DF2": 0.62, "r²SCAN+rVV10": 0.66, "optB88-vdW": 0.68, "RPBE": 0.63, "range": "0.06 eV, 9% of their mean size (0.06 eV without RPBE)", "signs": "agree"}, "rates": {"about": "By transition-state theory, at kT/h over the highest in free energy of the top and the two sides, with no tunnelling, diffusion or count of equivalent paths. Where two fragments meet, a constant is per site, and is to be multiplied by both coverages. The adsorbate's atoms vibrate harmonically on a rigid slab, with imaginary modes and those under 50 cm⁻¹ raised to that, which understates the entropy of what is loosely bound.", "°C": [200, 300, 400], "forward": {"rev-vdW-DF2_zero_point_change_to_the_top_eV": -0.09, "rev-vdW-DF2_prefactor_over_the_top_at_300_°C_per_s": "5.7e+11", "log10_rate_constant_per_s": {"rev-vdW-DF2": [-0.5, 1.7, 3.2], "r²SCAN+rVV10": [-1.0, 1.2, 2.8], "optB88-vdW": [-1.5, 0.9, 2.5], "RPBE": [-3.3, -0.7, 1.2], "range": [2.8, 2.4, 2.0], "range_without_RPBE": [1.0, 0.8, 0.7]}}, "backward": {"rev-vdW-DF2_zero_point_change_to_the_top_eV": -0.05, "rev-vdW-DF2_prefactor_over_the_top_at_300_°C_per_s": "7.7e+11", "log10_rate_constant_per_s": {"rev-vdW-DF2": [5.8, 6.9, 7.6], "r²SCAN+rVV10": [5.6, 6.7, 7.5], "optB88-vdW": [5.4, 6.5, 7.3], "RPBE": [3.0, 4.6, 5.7], "range": [2.8, 2.3, 1.9], "range_without_RPBE": [0.4, 0.4, 0.3]}}}, "in_rev-vdW-DF2": {"apart": {"Si2H6*": "no bond to the slab", "Br*": "Br to 1 Si", "HBr*": "no bond to the slab", "SiH3SiH2*": "Si to 1 Si"}, "along_the_path": {"before": {"eV_against_the_top_on_the_structures_mesh": -0.56, "parting_Si5–H7_Å": 1.53, "forming_H7–Br9_Å": 3.22, "bonded": "Br to 1 Si"}, "top": {"eV_against_the_top_on_the_structures_mesh": 0.0, "parting_Si5–H7_Å": 1.8, "forming_H7–Br9_Å": 1.86, "bonded": "Si to 1 Si; Br to 1 Si"}, "after": {"eV_against_the_top_on_the_structures_mesh": -0.66, "parting_Si5–H7_Å": 3.92, "forming_H7–Br9_Å": 1.47, "bonded": "Si to 1 Si"}}, "at_the_top": {"bonds_to_the_slab_Å": {"Si5–Si(s)": [2.5], "Br9–Si(s)": [2.82]}, "own_bonds_Å": {"Si1–H2": 1.49, "Si1–H3": 1.5, "Si1–H4": 1.49, "Si1–Si5": 2.35, "Si5–H6": 1.51, "Si5–H7": 1.8, "Si5–H8": 1.5, "H7–Br9": 1.86}, "bader_charge_e": -0.34, "bader_charges_e": {"Si1": 2.04, "H2": -0.64, "H3": -0.65, "H4": -0.65, "Si5": 1.37, "H6": -0.62, "H7": -0.15, "H8": -0.62, "Br9": -0.42}, "work_function_eV": {"clean": 4.63, "with_it": 4.73}, "largest_move_of_a_slab_atom_Å": 0.12, "wavenumbers_cm-1": "653i 29 47 56 64 89 99 155 175 234 411 416 454 489 556 635 718 839 889 895 906 1018 2063 2122 2127 2146 2161", "structure_Å": "Si1 0.00 0.00 3.07; H2 -0.40 0.09 4.51; H3 1.35 0.63 2.90; H4 -0.99 0.73 2.22; Si5 0.11 -2.26 2.42; H6 1.51 -2.66 2.01; H7 -1.56 -2.33 1.75; H8 -0.34 -3.23 3.46; Br9 -3.25 -1.94 2.40; Si(s) -0.59 -2.44 0.02; Si(s) -3.24 -1.62 -0.40"}}, "notes": ["Si2H6* is taken as it lands from the gas, with no full bond from its Si to the slab. A form with one may be much lower, and may be the one in which it lands on another face."], "run_times": ["a search for a fragment's poses with the learned potential PET-MAD (92 atoms): 310 s on 16 vCPUs (AMD EPYC).", "a search for a step's saddles with the learned potential PET-MAD (93 atoms): 2,000 s on 16 vCPUs (AMD EPYC).", "rev-vdW-DF2 search for a saddle and its ends in our DFT code, with the learned potential PET-MAD choosing the steps, 2 runs (93 atoms): 617 to 1,044 s each on 16 vCPUs (AMD EPYC, Intel Xeon).", "rev-vdW-DF2 relaxation of a slab in our DFT code (84 atoms): 26 s on 16 vCPUs (AMD EPYC).", "rev-vdW-DF2 single point on a slab in our DFT code, with a search for lower electronic states, 3 runs (84 to 93 atoms): 16 to 478 s each on 16 vCPUs (AMD EPYC, Intel Xeon).", "r²SCAN+rVV10 single point on a slab in our DFT code, with a search for lower electronic states, 2 runs (84 to 93 atoms): 82 to 108 s each on 16 vCPUs (AMD EPYC, Intel Xeon).", "optB88-vdW single point on a slab in our DFT code, with a search for lower electronic states, 2 runs (84 to 93 atoms): 29 to 36 s each on 16 vCPUs (AMD EPYC).", "RPBE single point on a slab in our DFT code, with a search for lower electronic states, 2 runs (84 to 93 atoms): 19 to 21 s each on 16 vCPUs (AMD EPYC).", "searches for saddles and their ends with a learned potential, and not DFT (93 atoms): 24 s on one shared H100.", "rev-vdW-DF2 force constants of an adsorbate by finite differences in our DFT code, 2 runs (93 atoms): 257 to 312 s each on 16 vCPUs (AMD EPYC)."]}